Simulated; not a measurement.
{"formula": "TaCu5Zn4", "space_group": "P4/mmm", "property": "plasma frequency and Fermi velocity", "method": {"name": "r²SCAN", "program": "The DFT code and BoltzTraP2 26.3.1", "known_error": "In our tests on 28 metals, its plasma frequencies missed the measured ones by 13% in the median and were mostly too high, most of all in the magnets Fe and FeSn, at 1.7 and 2.6 times the measured."}, "notes": ["BoltzTraP2 interpolated the bands from 387 irreducible k-points. The sums over the Fermi surface are at 300 K, without spin–orbit coupling. The plasma frequency is Drude's, unscreened. All electrons are taken to have one mean free path λ, which isn't calculated. Correlations that make electrons heavier are left out."], "values": {"plasma_frequency_eV": 6.88, "rms_fermi_velocity_1e5_m_per_s": 8.07, "resistivity_times_mean_free_path_1e-16_ohm_m2": 8.98, "lowest_plasma_frequency_eV": 5.32, "highest_plasma_frequency_eV": 7.54, "resistivity_times_mean_free_path_along_best_axis_1e-16_ohm_m2": 7.46, "resistivity_times_mean_free_path_along_worst_axis_1e-16_ohm_m2": 15.1}, "structure": {"cell": {"a": 2.834, "c": 16.067}, "sites": [["Ta", "1a", 0, 0, 0], ["Cu", "1d", 0.5, 0.5, 0.5], ["Cu", "2h", 0.5, 0.5, 0.1157], ["Cu", "2h", 0.5, 0.5, 0.3075], ["Zn", "2g", 0, 0, 0.2104], ["Zn", "2g", 0, 0, 0.4039]], "relaxed_in": "r²SCAN", "starting_structure": "a calculated one from the Alexandria database"}, "ground_state": {"method": "r²SCAN", "program": "dft", "energy_above_hull_meV_per_atom": 35, "magnetic_order": "none"}, "notes_on_the_results": {"notes": ["The plasma frequency is 7.54 eV in the ab plane and 5.32 along c, with a root mean square of 6.88. On their own k-mesh, these sums have 0.36 states per eV and atom at the Fermi level.", "The resistivity times λ is 7.46 × 10⁻¹⁶ Ω m² in the ab plane and 15.1 along c, with a harmonic mean of 8.98."]}, "run_times": {"this_property": ["r²SCAN single point with band energies (10 atoms, 392 k-points, bands at 70 k-points): 21 s on 4 vCPUs (AMD EPYC).", "r²SCAN single point with band energies, 4 runs (10 atoms, 392 k-points): from 8 s (bands at 162 k-points) to 16 s (bands at 320 k-points) on 16 vCPUs (AMD EPYC), summing to 51 s.", "BoltzTraP2, band interpolation and Boltzmann transport, 3 runs (10 atoms, 7 bands): from 14 s (70 irreducible k-points) to 17 s (162 irreducible k-points) on 4 vCPUs (AMD EPYC), summing to 47 s.", "Together these used 18 vCPU-minutes."]}}